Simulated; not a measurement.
{"formula": "BaSr4Cu2N4", "space_group": "P4/ncc", "property": "refractive index and optical absorption", "method": {"name": "r²SCAN by independent particles, moved to HSE06's gap, without excitons, local fields, phonons or spin–orbit coupling", "program": "dft", "known_error": "In our tests on 54 crystals with direct gaps over 1.2 eV, it missed the refractive index measured below the gap by 3% on average, while Abbe numbers were about a quarter too high, and absorption near the edge was often only half the measured."}, "notes": ["The onsets share the error of HSE06's gap. In our tests on 80 compounds of Cu or Ag, HSE06 missed the measured gap by 0.35 eV on average, and was usually too narrow."], "caution": "Some of these results are doubtful; see the notes after them.", "values": {"refractive_index_at_long_wavelengths": 2.73, "electronic_permittivity": 7.46, "refractive_index_at_589_nm": 3.02, "refractive_index_at_589_nm_by_polarisation": {"across c": 2.57, "along c": 3.77}, "birefringence_at_long_wavelengths": 0.082, "birefringence_at_589_nm": 1.192, "abbe_number": null, "onset_of_direct_absorption_at_1_per_μm_eV": 0.81, "onset_above_band_gap_eV": 0.12, "onset_of_direct_absorption_at_10_per_μm_eV": 1.16, "direct_absorption_at_589_nm_per_μm": 4.6, "efficiency_of_an_ideal_solar_cell_0.5_μm_thick_by_direct_absorption_percent": 20.4}, "structure": {"origin_choice": 2, "cell": {"a": 8.734, "c": 12.632}, "sites": [["Ba", "4c", 0.25, 0.25, 0.1549], ["Sr", "16g", 0.0798, 0.6318, 0.0931], ["Cu", "8f", 0.0939, 0.9061, 0.25], ["N", "16g", 0.059, 0.6342, 0.8916]], "relaxed_in": "r²SCAN", "starting_structure": "a guess, made by putting other elements into another crystal's structure, and relaxing or resizing it with learned potentials"}, "ground_state": {"method": "r²SCAN", "program": "dft", "energy_above_hull_meV_per_atom": 7, "magnetic_order": "none"}, "notes_on_the_results": {"notes": ["Every transition is moved up by 0.61 eV, which makes the least direct gap 0.78 eV, as in HSE06. The band gap in HSE06 is 0.69 eV, and without phonons nothing is absorbed between the two.", "The transition across r²SCAN's least direct gap, at Γ, is weak: its Kane energy 2|p|²/m is 0.03 eV, as a mean over polarisations (0.04 across c and 0.02 along c). That is summed over the 6 transitions within about 0.03 eV of the lowest. The first transition at that point whose mean Kane energy is 1 eV or more lies 1.74 eV higher.", "The polarisations' onsets lie close together: their spread, from where one reaches 1 per μm to where all do, is 0.02 eV.", "Up to 8 eV, the mean ε₂, smoothed by 0.1 eV, has 5 peaks, of which the lowest in energy and the most prominent are 4.4 at 1.2 eV, 5.7 at 2.8 eV, 6.5 at 4.5 eV and 4.2 at 7.1 eV.", "Light of 589 nm lies above the direct gap, so the index there is the real part of a complex one, which we haven't tested and which can change fast with the wavelength. The mean index rises by 0.0593 from 656 to 486 nm, for an Abbe number of 34.4, which doesn't count, since the crystal absorbs at or near those wavelengths.", "Sunlight (AM1.5G) offers 60.8 mA/cm² above the band gap of 0.69 eV, of which a film 500 nm thick on a mirror, with no reflection at its front, absorbs 53.6 by direct transitions. With only the radiative loss of a perfect absorber with that gap, a film's efficiency would be 20.4%. That is as uncertain as the absorption near the edge.", "The shift exceeds the gap that it corrects, so the strength of the absorption near the edge is uncertain.", "The remaining notes are on the crystal's structure and ground state.", "In r²SCAN, a gap as narrow as this crystal's is often half the real one, or less."]}, "run_times": {"this_property": ["HSE06 single point with band energies, 2 runs (44 atoms, 8 k-points): 42 s (bands at 4 k-points) and 82 s (bands at 3 k-points) on 32 vCPUs (AMD EPYC).", "HSE06 single point (44 atoms, 8 k-points): 21 s on 32 vCPUs (AMD EPYC).", "r²SCAN single point with independent-particle optics (44 atoms, 64 k-points, 496 bands, k·p interpolation between the k-points): 2.7 min on 16 vCPUs (AMD EPYC).", "r²SCAN single point with independent-particle optics (44 atoms, 64 k-points, 1 k-point for the optics, 153 empty bands): 59 s on 16 vCPUs (AMD EPYC).", "Together these used 2.3 vCPU-hours."]}}